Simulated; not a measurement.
{"series": "Responses to fields and strains: ZrO2 with n Si on cation sites, in a cell of 32 formula units, with the dopants in quasi-random arrangement 2, stress-free", "what_changes": "the number n", "about": "These values are gathered from the members' own records, and the series may have further members that aren't given here. A pair of members is compared in the methods that have both. The methods disagree on it if two put it in opposite orders, each by more than any stated margin, and it's otherwise too close to tell if one is within that margin. Signs are counted likewise. A percentage is null where the mean size is within the margin. Agreement between methods doesn't show that they're right.", "quantities": [{"quantity": "the polar phase's mean static permittivity", "methods_and_checks": ["DFT, for one domain at 0 K, from structures that the learned potential PET-MAD proposed. Each functional has its own relaxations. Against measurements, the static permittivity of stress-free cells in r²SCAN+rVV10 had errors of −31 to +145% (8 values) in HfO2 and its alloys and −11 to +27% (6 values) in ZrO2 and its alloys."], "members": [{"member": "n = 0 (Zr32O64)", "r²SCAN+rVV10": 25.0, "r²SCAN": 25.8, "PBEsol": 26.4, "LDA": 24.5, "HSE06": 24.8}, {"member": "n = 2 (Zr30Si2O64)", "r²SCAN+rVV10": 26.3, "r²SCAN": 27.1, "PBEsol": 27.7, "LDA": 26.1, "HSE06": 26.1}, {"member": "n = 4 (Zr28Si4O64)", "note": "In every method the polar cell lies 26 to 32% of the way from the pure phase to the tetragonal phase, so its piezoelectric constants can be far from an undistorted one's.", "r²SCAN+rVV10": 25.2, "r²SCAN": 26.1, "PBEsol": 26.7, "LDA": 25.5, "HSE06": 25.6}], "agreement": {"margin": 0.3, "all methods": {"on_each_member's_sign": {"agree": 3, "disagree": 0}, "on_each_pair's_order": {"agree": 2, "disagree": 0, "too_close_to_tell": 1}}, "r²SCAN against r²SCAN+rVV10": {"on_each_member's_sign": {"agree": 3, "disagree": 0}, "on_each_pair's_order": {"agree": 2, "disagree": 0, "too_close_to_tell": 1}, "mean_difference": 0.833, "mean_absolute_difference_as_percent_of_the_mean_size": 3.3, "mean_absolute_difference_in_changes_between_members_as_percent_of_their_mean_size": 7.7}, "PBEsol against r²SCAN+rVV10": {"on_each_member's_sign": {"agree": 3, "disagree": 0}, "on_each_pair's_order": {"agree": 2, "disagree": 0, "too_close_to_tell": 1}, "mean_difference": 1.43, "mean_absolute_difference_as_percent_of_the_mean_size": 5.6, "mean_absolute_difference_in_changes_between_members_as_percent_of_their_mean_size": 7.7}, "LDA against r²SCAN+rVV10": {"on_each_member's_sign": {"agree": 3, "disagree": 0}, "on_each_pair's_order": {"agree": 2, "disagree": 0, "too_close_to_tell": 1}, "mean_difference": -0.133, "mean_absolute_difference_as_percent_of_the_mean_size": 1.3, "mean_absolute_difference_in_changes_between_members_as_percent_of_their_mean_size": 61.5}, "HSE06 against r²SCAN+rVV10": {"on_each_member's_sign": {"agree": 3, "disagree": 0}, "on_each_pair's_order": {"agree": 2, "disagree": 0, "too_close_to_tell": 1}, "mean_difference": 0.0, "mean_absolute_difference_as_percent_of_the_mean_size": 1.0, "mean_absolute_difference_in_changes_between_members_as_percent_of_their_mean_size": 46.2}}}, {"quantity": "the polar phase's e33, in C/m²", "methods_and_checks": ["DFT, for one domain at 0 K, from structures that the learned potential PET-MAD proposed. Each functional has its own relaxations. Signs are for an axis along the polarisation, as counted from the fluorite structure. This quantity wasn't checked against measurements in HfO2 or ZrO2."], "members": [{"member": "n = 0 (Zr32O64)", "r²SCAN+rVV10": -1.66, "r²SCAN": -1.48, "PBEsol": -1.56, "LDA": -1.78, "HSE06": -1.41}, {"member": "n = 2 (Zr30Si2O64)", "r²SCAN+rVV10": -1.58, "r²SCAN": -1.45, "PBEsol": -1.56, "LDA": -1.72, "HSE06": -1.48}, {"member": "n = 4 (Zr28Si4O64)", "note": "In every method the polar cell lies 26 to 32% of the way from the pure phase to the tetragonal phase, so its piezoelectric constants can be far from an undistorted one's.", "r²SCAN+rVV10": -1.3, "r²SCAN": -1.32, "PBEsol": -1.4, "LDA": -1.57, "HSE06": -1.52}], "agreement": {"margin": 0.015, "all methods": {"on_each_member's_sign": {"agree": 3, "disagree": 0}, "on_each_pair's_order": {"agree": 0, "disagree": 3}}, "r²SCAN against r²SCAN+rVV10": {"on_each_member's_sign": {"agree": 3, "disagree": 0}, "on_each_pair's_order": {"agree": 3, "disagree": 0}, "mean_difference": 0.0967, "mean_absolute_difference_as_percent_of_the_mean_size": 7.3, "mean_absolute_difference_in_changes_between_members_as_percent_of_their_mean_size": 55.6}, "PBEsol against r²SCAN+rVV10": {"on_each_member's_sign": {"agree": 3, "disagree": 0}, "on_each_pair's_order": {"agree": 2, "disagree": 0, "too_close_to_tell": 1}, "mean_difference": 0.00667, "mean_absolute_difference_as_percent_of_the_mean_size": 4.8, "mean_absolute_difference_in_changes_between_members_as_percent_of_their_mean_size": 55.6}, "LDA against r²SCAN+rVV10": {"on_each_member's_sign": {"agree": 3, "disagree": 0}, "on_each_pair's_order": {"agree": 3, "disagree": 0}, "mean_difference": -0.177, "mean_absolute_difference_as_percent_of_the_mean_size": 11.7, "mean_absolute_difference_in_changes_between_members_as_percent_of_their_mean_size": 41.7}, "HSE06 against r²SCAN+rVV10": {"on_each_member's_sign": {"agree": 3, "disagree": 0}, "on_each_pair's_order": {"agree": 0, "disagree": 3}, "mean_difference": 0.0433, "mean_absolute_difference_as_percent_of_the_mean_size": 12.6, "mean_absolute_difference_in_changes_between_members_as_percent_of_their_mean_size": 130.6}}}, {"quantity": "the polar phase's d33 with its plane clamped, in pm/V", "methods_and_checks": ["DFT, for one domain at 0 K, from structures that the learned potential PET-MAD proposed. Each functional has its own relaxations. Signs are for an axis along the polarisation, as counted from the fluorite structure. This quantity wasn't checked against measurements in HfO2 or ZrO2."], "members": [{"member": "n = 0 (Zr32O64)", "r²SCAN+rVV10": -4.43, "r²SCAN": -3.9, "PBEsol": -4.29, "LDA": -4.76, "HSE06": -3.56}, {"member": "n = 2 (Zr30Si2O64)", "r²SCAN+rVV10": -4.11, "r²SCAN": -3.84, "PBEsol": -4.24, "LDA": -4.47, "HSE06": -3.87}, {"member": "n = 4 (Zr28Si4O64)", "note": "In every method the polar cell lies 26 to 32% of the way from the pure phase to the tetragonal phase, so its piezoelectric constants can be far from an undistorted one's.", "r²SCAN+rVV10": -3.88, "r²SCAN": -4.03, "PBEsol": -4.54, "LDA": -4.94, "HSE06": -4.76}], "agreement": {"margin": 0.05, "all methods": {"on_each_member's_sign": {"agree": 3, "disagree": 0}, "on_each_pair's_order": {"agree": 0, "disagree": 3}}, "r²SCAN against r²SCAN+rVV10": {"on_each_member's_sign": {"agree": 3, "disagree": 0}, "on_each_pair's_order": {"agree": 1, "disagree": 2}, "mean_difference": 0.217, "mean_absolute_difference_as_percent_of_the_mean_size": 7.6, "mean_absolute_difference_in_changes_between_members_as_percent_of_their_mean_size": 123.6}, "PBEsol against r²SCAN+rVV10": {"on_each_member's_sign": {"agree": 3, "disagree": 0}, "on_each_pair's_order": {"agree": 0, "disagree": 2, "too_close_to_tell": 1}, "mean_difference": -0.217, "mean_absolute_difference_as_percent_of_the_mean_size": 7.5, "mean_absolute_difference_in_changes_between_members_as_percent_of_their_mean_size": 145.5}, "LDA against r²SCAN+rVV10": {"on_each_member's_sign": {"agree": 3, "disagree": 0}, "on_each_pair's_order": {"agree": 1, "disagree": 2}, "mean_difference": -0.583, "mean_absolute_difference_as_percent_of_the_mean_size": 14.1, "mean_absolute_difference_in_changes_between_members_as_percent_of_their_mean_size": 132.7}, "HSE06 against r²SCAN+rVV10": {"on_each_member's_sign": {"agree": 3, "disagree": 0}, "on_each_pair's_order": {"agree": 0, "disagree": 3}, "mean_difference": 0.0767, "mean_absolute_difference_as_percent_of_the_mean_size": 16.0, "mean_absolute_difference_in_changes_between_members_as_percent_of_their_mean_size": 318.2}}}, {"quantity": "the tetragonal phase's mean static permittivity", "methods_and_checks": ["DFT, for one domain at 0 K, from structures that the learned potential PET-MAD proposed. Each functional has its own relaxations. Against measurements, the static permittivity of stress-free cells in r²SCAN+rVV10 had errors of −31 to +145% (8 values) in HfO2 and its alloys and −11 to +27% (6 values) in ZrO2 and its alloys."], "members": [{"member": "n = 0 (Zr32O64)", "r²SCAN+rVV10": 48.7, "r²SCAN": 56.8, "PBEsol": 51.5, "LDA": 40.2, "HSE06": 52.3}, {"member": "n = 2 (Zr30Si2O64)", "note": "In every method the tetragonal cell has distorted with the cell's own period, and only 60 to 77% of the Hf and Zr that could have eight bonds keep them. That can halve its permittivity.", "r²SCAN+rVV10": 37.1, "r²SCAN": 37.8, "PBEsol": 39.4, "LDA": 36.4, "HSE06": 35.6}, {"member": "n = 4 (Zr28Si4O64)", "note": "In r²SCAN+rVV10, r²SCAN, PBEsol and HSE06 the tetragonal cell has distorted with the cell's own period, and only 64 to 75% of the Hf and Zr that could have eight bonds keep them. That can halve its permittivity.", "r²SCAN+rVV10": 32.9, "r²SCAN": 37.1, "PBEsol": 34.7, "LDA": 30.0, "HSE06": 34.5}], "agreement": {"margin": 0.4, "all methods": {"on_each_member's_sign": {"agree": 3, "disagree": 0}, "on_each_pair's_order": {"agree": 3, "disagree": 0}}, "r²SCAN against r²SCAN+rVV10": {"on_each_member's_sign": {"agree": 3, "disagree": 0}, "on_each_pair's_order": {"agree": 3, "disagree": 0}, "mean_difference": 4.33, "mean_absolute_difference_as_percent_of_the_mean_size": 11.0, "mean_absolute_difference_in_changes_between_members_as_percent_of_their_mean_size": 46.8}, "PBEsol against r²SCAN+rVV10": {"on_each_member's_sign": {"agree": 3, "disagree": 0}, "on_each_pair's_order": {"agree": 3, "disagree": 0}, "mean_difference": 2.3, "mean_absolute_difference_as_percent_of_the_mean_size": 5.8, "mean_absolute_difference_in_changes_between_members_as_percent_of_their_mean_size": 6.3}, "LDA against r²SCAN+rVV10": {"on_each_member's_sign": {"agree": 3, "disagree": 0}, "on_each_pair's_order": {"agree": 3, "disagree": 0}, "mean_difference": -4.03, "mean_absolute_difference_as_percent_of_the_mean_size": 10.2, "mean_absolute_difference_in_changes_between_members_as_percent_of_their_mean_size": 49.4}, "HSE06 against r²SCAN+rVV10": {"on_each_member's_sign": {"agree": 3, "disagree": 0}, "on_each_pair's_order": {"agree": 3, "disagree": 0}, "mean_difference": 1.23, "mean_absolute_difference_as_percent_of_the_mean_size": 5.6, "mean_absolute_difference_in_changes_between_members_as_percent_of_their_mean_size": 32.3}}}, {"quantity": "the monoclinic phase's mean static permittivity", "methods_and_checks": ["DFT, for one domain at 0 K, from structures that the learned potential PET-MAD proposed. Each functional has its own relaxations. Against measurements, the static permittivity of stress-free cells in r²SCAN+rVV10 had errors of −31 to +145% (8 values) in HfO2 and its alloys and −11 to +27% (6 values) in ZrO2 and its alloys."], "members": [{"member": "n = 0 (Zr32O64)", "r²SCAN+rVV10": 19.8, "r²SCAN": 20.1, "PBEsol": 20.6, "LDA": 19.5, "HSE06": 19.2}, {"member": "n = 2 (Zr30Si2O64)", "r²SCAN+rVV10": 19.0, "r²SCAN": 19.5, "PBEsol": 19.9, "LDA": 18.7, "HSE06": 18.8}, {"member": "n = 4 (Zr28Si4O64)", "note": "In r²SCAN+rVV10 and r²SCAN the monoclinic cell lies 25 to 26% of the way from the pure phase to the polar phase, so its permittivity can be far from an undistorted one's.", "r²SCAN+rVV10": 18.8, "r²SCAN": 19.0, "PBEsol": 19.5, "LDA": 19.6, "HSE06": 18.3}], "agreement": {"margin": 0.2, "all methods": {"on_each_member's_sign": {"agree": 3, "disagree": 0}, "on_each_pair's_order": {"agree": 1, "disagree": 1, "too_close_to_tell": 1}}, "r²SCAN against r²SCAN+rVV10": {"on_each_member's_sign": {"agree": 3, "disagree": 0}, "on_each_pair's_order": {"agree": 2, "disagree": 0, "too_close_to_tell": 1}, "mean_difference": 0.333, "mean_absolute_difference_as_percent_of_the_mean_size": 1.7, "mean_absolute_difference_in_changes_between_members_as_percent_of_their_mean_size": 30.0}, "PBEsol against r²SCAN+rVV10": {"on_each_member's_sign": {"agree": 3, "disagree": 0}, "on_each_pair's_order": {"agree": 2, "disagree": 0, "too_close_to_tell": 1}, "mean_difference": 0.8, "mean_absolute_difference_as_percent_of_the_mean_size": 4.2, "mean_absolute_difference_in_changes_between_members_as_percent_of_their_mean_size": 20.0}, "LDA against r²SCAN+rVV10": {"on_each_member's_sign": {"agree": 3, "disagree": 0}, "on_each_pair's_order": {"agree": 1, "disagree": 0, "too_close_to_tell": 2}, "mean_difference": 0.0667, "mean_absolute_difference_as_percent_of_the_mean_size": 2.4, "mean_absolute_difference_in_changes_between_members_as_percent_of_their_mean_size": 110.0}, "HSE06 against r²SCAN+rVV10": {"on_each_member's_sign": {"agree": 3, "disagree": 0}, "on_each_pair's_order": {"agree": 2, "disagree": 0, "too_close_to_tell": 1}, "mean_difference": -0.433, "mean_absolute_difference_as_percent_of_the_mean_size": 2.3, "mean_absolute_difference_in_changes_between_members_as_percent_of_their_mean_size": 40.0}}}]}